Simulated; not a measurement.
{"material": "amorphous Si₀.₉Hf₀.₁O₂ on 3C-SiC", "family": "amorphous insulators on silicon, germanium and other cubic channels", "design": {"channel": "3C-SiC", "host": "Si", "guest": "Hf", "share": 0.1, "nitrogen": 0}, "what": "one periodic stack of amorphous Si₀.₉Hf₀.₁O₂ and 3C-SiC(001), with two interfaces", "formula": "Hf3C60O80Si97", "method": "A stack is periodic, with two abrupt interfaces on 3C-SiC(001), and has no native oxide, interlayer, hydrogen or fixed charge. Both of the channel's faces end in Si. The insulator has just enough extra anions to take the electrons of the faces' cut bonds. The insulator was melted and quenched between the faces by the learned potential PET-MAD, with every mass set to 25 u, under restraints that keep the channel whole, its back bonds free of anions, the anions apart and the film unpolarised. Then r²SCAN relaxed it for up to about eight steps at one k-point, with the channel's inner planes held, and lined up the two sides by the potentials at their atoms. The insulator's edges are medians over 6 cells of the glass alone, which PET-MAD quenched and r²SCAN relaxed. They are from PBE0 with 1/ε∞ of exact exchange, in one snapshot of PET-MAD's zero-point and 300 K vibrations. The channel's edges are HSE06's at r²SCAN's lattice, with the valence edge raised as spin–orbit coupling raises r²SCAN's. The code is our DFT code, but for the channel's lattice and spin–orbit shift and the glass's ε∞, which are VASP's.", "check_against_measurements": {"summary": "This method failed its check, against internal photoemission from one group on 12 channels and photoemission from seven groups on silicon. Between channels, a change in the insulator's conduction edge over the channel's valence edge was 0.68 eV off (root mean square), where 0.5 was allowed and predicting no change gives 0.70. A change of insulator was 0.69 eV off for electrons, against 0.64, and 0.87 for holes, against 0.92. Without silica, both were about twice as far off as predicting no change. Against internal photoemission, the conduction edges of insulators other than silica lay 0.5 eV too low on silicon, on average, and 0.5 eV too high on germanium. Barriers for holes were 0.7 eV too high on average, and Al₂O₃'s and HfO₂'s on silicon 0.9 to 2.3 eV too high. Nine of the alloy channels weren't compared, SiGe among them. The channel's gap, which the barrier for electrons subtracts, is unchecked, as are the density, the permittivity and the bonds.", "properties": {}}, "caveats": ["The potential feels no long-range field, and it sets where the ions near the interface end up, and so the interface's dipole. Melting eight pairs again in r²SCAN moved their mean barriers by up to 0.7 eV, and the standard errors leave that out.", "A stack has a gap if r²SCAN gives it over 0.3 eV at its one k-point. The others are averaged in, and the mean is unsound if they are the majority.", "By our own rule, a cell is partly crystallised if its cations' strongest Bragg peak is over half a perfect crystal's. Glassy ones have 0.15 to 0.4 of it, and some lie between.", "The hybrid's gaps of these glasses can miss those of real films by about 2 eV either way. Silica's is 9.9 eV against a measured 8.9 (Afanas'ev and Stesmans, 2000)."], "against_photoemission": "This very pair wasn't compared. In the check's SiO₂ on 3C-SiC, the insulator's conduction edge over the channel's valence edge is within 0.1 eV of one group's measured value, and the barrier for holes is 1.09 eV above what follows from that group's gap of the insulator. This design may miss by another amount.", "this_stack": {"electron_barrier_ev": 3.433, "hole_barrier_ev": 3.478, "r2scan_gap_at_one_k_point_ev": 2.682}, "mean_of_all_stacks": {"electron_barrier_ev": 3.286, "hole_barrier_ev": 3.625, "percent_with_a_gap": 100.0}, "partly_crystallised": false, "strongest_bragg_peak_of_the_cations": 0.248, "mean_atom_of_the_channel_faces": {"bonds_to_insulator_anions": 2.0, "bonds_to_insulator_cations": 0.0, "bonds_along_the_face": 0.0, "share_with_under_four_bonds": 0.0}, "largest_force_left_ev_angstrom": 0.052, "quench_ps": 13.8, "structure_from_learned_potential": {"lattice_angstrom": [[8.708, 4.354, 0.0], [-4.354, 8.708, 0.0], [0.0, 0.0, 32.056]], "sites_fractional": [["Si", 0.973, 0.0083, 0.4087], ["Si", 0.3345, 0.1116, 0.4104], ["Si", 0.1797, 0.3964, 0.4008], ["Si", 0.468, 0.4788, 0.4105], ["Si", 0.4344, 0.7989, 0.4135], ["Si", 0.705, 0.9023, 0.4017], ["Si", 0.6165, 0.2048, 0.4035], ["Si", 0.8968, 0.3004, 0.4037], ["Si", 0.8076, 0.6007, 0.4089], ["Si", 0.091, 0.703, 0.4099], ["C", 0.249, 0.2423, 0.3732], ["C", 0.3562, 0.947, 0.3788], ["C", 0.4532, 0.6455, 0.3776], ["C", 0.5482, 0.3523, 0.373], ["C", 0.6554, 0.0529, 0.3702], ["C", 0.7499, 0.7446, 0.3728], ["C", 0.8437, 0.4523, 0.3729], ["C", 0.9462, 0.1507, 0.371], ["C", 0.0533, 0.8592, 0.3772], ["C", 0.1456, 0.5582, 0.3724], ["Si", 0.1, 0.1955, 0.339], ["Si", 0.2036, 0.9025, 0.3423], ["Si", 0.3004, 0.6025, 0.3404], ["Si", 0.3989, 0.2989, 0.3389], ["Si", 0.5011, 0.9994, 0.3397], ["Si", 0.5994, 0.6959, 0.3401], ["Si", 0.6966, 0.4026, 0.3391], ["Si", 0.8013, 0.1011, 0.3371], ["Si", 0.9023, 0.8002, 0.34], ["Si", 0.9963, 0.5027, 0.3389], ["C", 0.15, 0.05, 0.3056], ["C", 0.45, 0.15, 0.3056], ["C", 0.35, 0.45, 0.3056], ["C", 0.65, 0.55, 0.3056], ["C", 0.55, 0.85, 0.3056], ["C", 0.85, 0.95, 0.3056], ["C", 0.75, 0.25, 0.3056], ["C", 0.05, 0.35, 0.3056], ["C", 0.95, 0.65, 0.3056], ["C", 0.25, 0.75, 0.3056], ["Si", 0.0, 0.0, 0.2716], ["Si", 0.3, 0.1, 0.2716], ["Si", 0.2, 0.4, 0.2716], ["Si", 0.5, 0.5, 0.2716], ["Si", 0.4, 0.8, 0.2716], ["Si", 0.7, 0.9, 0.2716], ["Si", 0.6, 0.2, 0.2716], ["Si", 0.9, 0.3, 0.2716], ["Si", 0.8, 0.6, 0.2716], ["Si", 0.1, 0.7, 0.2716], ["C", 0.25, 0.25, 0.2377], ["C", 0.35, 0.95, 0.2377], ["C", 0.45, 0.65, 0.2377], ["C", 0.55, 0.35, 0.2377], ["C", 0.65, 0.05, 0.2377], ["C", 0.75, 0.75, 0.2377], ["C", 0.85, 0.45, 0.2377], ["C", 0.95, 0.15, 0.2377], ["C", 0.05, 0.85, 0.2377], ["C", 0.15, 0.55, 0.2377], ["Si", 0.1, 0.2, 0.2037], ["Si", 0.2, 0.9, 0.2037], ["Si", 0.3, 0.6, 0.2037], ["Si", 0.4, 0.3, 0.2037], ["Si", 0.5, 1.0, 0.2037], ["Si", 0.6, 0.7, 0.2037], ["Si", 0.7, 0.4, 0.2037], ["Si", 0.8, 0.1, 0.2037], ["Si", 0.9, 0.8, 0.2037], ["Si", 1.0, 0.5, 0.2037], ["C", 0.15, 0.05, 0.1698], ["C", 0.45, 0.15, 0.1698], ["C", 0.35, 0.45, 0.1698], ["C", 0.65, 0.55, 0.1698], ["C", 0.55, 0.85, 0.1698], ["C", 0.85, 0.95, 0.1698], ["C", 0.75, 0.25, 0.1698], ["C", 0.05, 0.35, 0.1698], ["C", 0.95, 0.65, 0.1698], ["C", 0.25, 0.75, 0.1698], ["Si", 0.0, 0.0, 0.1358], ["Si", 0.3, 0.1, 0.1358], ["Si", 0.2, 0.4, 0.1358], ["Si", 0.5, 0.5, 0.1358], ["Si", 0.4, 0.8, 0.1358], ["Si", 0.7, 0.9, 0.1358], ["Si", 0.6, 0.2, 0.1358], ["Si", 0.9, 0.3, 0.1358], ["Si", 0.8, 0.6, 0.1358], ["Si", 0.1, 0.7, 0.1358], ["C", 0.25, 0.25, 0.1019], ["C", 0.35, 0.95, 0.1019], ["C", 0.45, 0.65, 0.1019], ["C", 0.55, 0.35, 0.1019], ["C", 0.65, 0.05, 0.1019], ["C", 0.75, 0.75, 0.1019], ["C", 0.85, 0.45, 0.1019], ["C", 0.95, 0.15, 0.1019], ["C", 0.05, 0.85, 0.1019], ["C", 0.15, 0.55, 0.1019], ["Si", 0.1026, 0.2007, 0.0672], ["Si", 0.199, 0.9015, 0.0693], ["Si", 0.2979, 0.6053, 0.0701], ["Si", 0.3965, 0.3019, 0.0668], ["Si", 0.5022, 0.0027, 0.0657], ["Si", 0.6019, 0.7016, 0.0693], ["Si", 0.699, 0.3987, 0.0686], ["Si", 0.795, 0.0979, 0.066], ["Si", 0.8978, 0.8002, 0.068], ["Si", 0.002, 0.499, 0.0684], ["C", 0.1475, 0.0465, 0.0345], ["C", 0.4442, 0.1545, 0.0278], ["C", 0.3479, 0.4614, 0.0368], ["C", 0.6523, 0.5522, 0.037], ["C", 0.5549, 0.8473, 0.0332], ["C", 0.843, 0.9453, 0.0308], ["C", 0.744, 0.2503, 0.032], ["C", 0.0562, 0.3512, 0.0317], ["C", 0.951, 0.6493, 0.0357], ["C", 0.2486, 0.7535, 0.0361], ["Si", 0.9966, 0.0019, 0.0005], ["Si", 0.292, 0.0707, 0.997], ["Si", 0.2023, 0.435, 0.0003], ["Si", 0.4966, 0.5193, 0.0053], ["Si", 0.4009, 0.7944, 0.0033], ["Si", 0.7039, 0.8642, 0.9948], ["Si", 0.5886, 0.2373, 0.9949], ["Si", 0.9008, 0.2963, 0.0009], ["Si", 0.8059, 0.5835, 0.0036], ["Si", 0.0957, 0.7134, 0.003], ["O", 0.1031, 0.3798, 0.7611], ["O", 0.6232, 0.0636, 0.88], ["Si", 0.5467, 0.1944, 0.9008], ["Si", 0.2501, 0.2531, 0.9271], ["Si", 0.2764, 0.6906, 0.4889], ["Hf", 0.4881, 0.7317, 0.7354], ["O", 0.6277, 0.6905, 0.6028], ["Si", 0.5423, 0.8012, 0.6308], ["O", 0.6534, 0.9259, 0.9504], ["O", 0.4003, 0.2844, 0.7179], ["O", 0.0915, 0.1827, 0.8206], ["Si", 0.3212, 0.865, 0.5726], ["O", 0.1451, 0.224, 0.6949], ["O", 0.5643, 0.3342, 0.8738], ["O", 0.098, 0.6265, 0.8857], ["O", 0.7564, 0.2524, 0.4292], ["O", 0.4498, 0.3531, 0.7982], ["O", 0.221, 0.0101, 0.7686], ["O", 0.8366, 0.9395, 0.4294], ["O", 0.2882, 0.3631, 0.9632], ["Si", 0.0595, 0.9692, 0.5609], ["O", 0.5486, 0.3916, 0.9783], ["O", 0.9419, 0.148, 0.9775], ["O", 0.123, 0.0115, 0.5164], ["O", 0.4347, 0.9662, 0.5523], ["O", 0.9056, 0.3035, 0.7124], ["O", 0.6491, 0.3727, 0.7426], ["O", 0.3189, 0.4741, 0.8602], ["O", 0.5611, 0.7726, 0.6794], ["O", 0.2643, 0.0925, 0.4552], ["Si", 0.6837, 0.7084, 0.5556], ["O", 0.5758, 0.8682, 0.4303], ["O", 0.6315, 0.1426, 0.5544], ["Hf", 0.9664, 0.77, 0.8623], ["O", 0.0635, 0.5255, 0.5401], ["O", 0.9499, 0.6492, 0.4281], ["Hf", 0.93, 0.0726, 0.7046], ["O", 0.1368, 0.337, 0.9008], ["O", 0.0312, 0.6154, 0.6134], ["O", 0.7621, 0.7162, 0.976], ["O", 0.3298, 0.0336, 0.6933], ["O", 0.0779, 0.9309, 0.6996], ["O", 0.0676, 0.9054, 0.83], ["Si", 0.6372, 0.5099, 0.4895], ["O", 0.8921, 0.1284, 0.647], ["O", 0.2781, 0.34, 0.559], ["Si", 0.0204, 0.3214, 0.8024], ["O", 0.4033, 0.7336, 0.4595], ["O", 0.8261, 0.6245, 0.5543], ["O", 0.3022, 0.7946, 0.7292], ["O", 0.6118, 0.182, 0.9478], ["O", 0.3853, 0.7874, 0.6129], ["O", 0.4462, 0.5398, 0.7381], ["O", 0.2774, 0.5274, 0.4986], ["O", 0.3791, 0.188, 0.9027], ["O", 0.588, 0.7763, 0.7877], ["Si", 0.6851, 0.9211, 0.8999], ["O", 0.6064, 0.8021, 0.8734], ["O", 0.3551, 0.9287, 0.9766], ["Si", 0.9231, 0.2194, 0.6068], ["O", 0.0866, 0.4885, 0.6831], ["O", 0.448, 0.6547, 0.9781], ["Si", 0.1541, 0.4764, 0.8715], ["O", 0.012, 0.0989, 0.4494], ["Si", 0.3605, 0.3573, 0.6026], ["Si", 0.4717, 0.4316, 0.8428], ["O", 0.5974, 0.9548, 0.6171], ["Si", 0.7769, 0.2706, 0.7472], ["Si", 0.6535, 0.3045, 0.564], ["O", 0.8529, 0.4429, 0.9775], ["O", 0.5894, 0.6333, 0.5205], ["Si", 0.0851, 0.0319, 0.7975], ["O", 0.3478, 0.2336, 0.637], ["O", 0.5251, 0.455, 0.4572], ["Si", 0.1316, 0.1307, 0.4826], ["O", 0.9656, 0.1009, 0.5727], ["O", 0.9971, 0.814, 0.5571], ["O", 0.0384, 0.3574, 0.426], ["O", 0.5638, 0.5664, 0.8361], ["O", 0.7413, 0.5702, 0.4544], ["O", 0.0424, 0.3366, 0.6154], ["O", 0.6898, 0.8726, 0.5451], ["Si", 0.9851, 0.6485, 0.5655], ["O", 0.5225, 0.369, 0.5899], ["O", 0.1588, 0.739, 0.4552], ["Si", 0.2261, 0.9387, 0.7222], ["Si", 0.1075, 0.4816, 0.6324], ["O", 0.3136, 0.4396, 0.4259], ["Si", 0.1843, 0.4198, 0.5247], ["Si", 0.0647, 0.3601, 0.7132], ["O", 0.2039, 0.126, 0.9567], ["Si", 0.6425, 0.7121, 0.8315], ["O", 0.9593, 0.0471, 0.7662], ["O", 0.0483, 0.855, 0.977], ["O", 0.2737, 0.7636, 0.5344], ["O", 0.7933, 0.311, 0.5911], ["O", 0.2738, 0.4842, 0.624], ["O", 0.8491, 0.8933, 0.8955], ["Si", 0.3124, 0.1951, 0.685], ["O", 0.0458, 0.4449, 0.8343], ["O", 0.143, 0.5757, 0.9775], ["O", 0.7417, 0.12, 0.73], ["O", 0.4833, 0.1597, 0.4299], ["Si", 0.4838, 0.3842, 0.7495], ["O", 0.8572, 0.3045, 0.791], ["O", 0.1917, 0.9504, 0.591], ["Si", 0.5925, 0.9891, 0.567], ["O", 0.1246, 0.2872, 0.4994], ["O", 0.81, 0.6955, 0.8315], ["O", 0.6778, 0.383, 0.5198]]}, "structure_after_r2scan": {"lattice_angstrom": [[8.708, 4.354, 0.0], [-4.354, 8.708, 0.0], [0.0, 0.0, 32.056]], "sites_fractional": [["Si", 0.9746, 0.0065, 0.4086], ["Si", 0.3356, 0.1079, 0.41], ["Si", 0.1813, 0.3953, 0.4013], ["Si", 0.4706, 0.4776, 0.4103], ["Si", 0.4351, 0.7968, 0.4133], ["Si", 0.705, 0.9016, 0.4019], ["Si", 0.6167, 0.2039, 0.4033], ["Si", 0.8977, 0.2999, 0.4037], ["Si", 0.8081, 0.5992, 0.4085], ["Si", 0.0924, 0.6995, 0.41], ["C", 0.2496, 0.2409, 0.3736], ["C", 0.3576, 0.9453, 0.3785], ["C", 0.4536, 0.6443, 0.3775], ["C", 0.5493, 0.3514, 0.3728], ["C", 0.6559, 0.0521, 0.3703], ["C", 0.7491, 0.744, 0.3729], ["C", 0.8451, 0.4516, 0.3727], ["C", 0.9471, 0.1499, 0.3712], ["C", 0.0559, 0.8579, 0.3777], ["C", 0.1456, 0.5563, 0.3725], ["Si", 0.1004, 0.1954, 0.3393], ["Si", 0.2044, 0.9022, 0.3423], ["Si", 0.3004, 0.6016, 0.3406], ["Si", 0.3991, 0.2986, 0.3392], ["Si", 0.5018, 0.999, 0.3398], ["Si", 0.5993, 0.6961, 0.3401], ["Si", 0.6973, 0.4024, 0.3391], ["Si", 0.8016, 0.1009, 0.3373], ["Si", 0.9026, 0.7995, 0.3404], ["Si", 0.9968, 0.5026, 0.339], ["C", 0.15, 0.05, 0.3056], ["C", 0.45, 0.15, 0.3056], ["C", 0.35, 0.45, 0.3056], ["C", 0.65, 0.55, 0.3056], ["C", 0.55, 0.85, 0.3056], ["C", 0.85, 0.95, 0.3056], ["C", 0.75, 0.25, 0.3056], ["C", 0.05, 0.35, 0.3056], ["C", 0.95, 0.65, 0.3056], ["C", 0.25, 0.75, 0.3056], ["Si", 0.0, 0.0, 0.2716], ["Si", 0.3, 0.1, 0.2716], ["Si", 0.2, 0.4, 0.2716], ["Si", 0.5, 0.5, 0.2716], ["Si", 0.4, 0.8, 0.2716], ["Si", 0.7, 0.9, 0.2716], ["Si", 0.6, 0.2, 0.2716], ["Si", 0.9, 0.3, 0.2716], ["Si", 0.8, 0.6, 0.2716], ["Si", 0.1, 0.7, 0.2716], ["C", 0.25, 0.25, 0.2377], ["C", 0.35, 0.95, 0.2377], ["C", 0.45, 0.65, 0.2377], ["C", 0.55, 0.35, 0.2377], ["C", 0.65, 0.05, 0.2377], ["C", 0.75, 0.75, 0.2377], ["C", 0.85, 0.45, 0.2377], ["C", 0.95, 0.15, 0.2377], ["C", 0.05, 0.85, 0.2377], ["C", 0.15, 0.55, 0.2377], ["Si", 0.1, 0.2, 0.2037], ["Si", 0.2, 0.9, 0.2037], ["Si", 0.3, 0.6, 0.2037], ["Si", 0.4, 0.3, 0.2037], ["Si", 0.5, 1.0, 0.2037], ["Si", 0.6, 0.7, 0.2037], ["Si", 0.7, 0.4, 0.2037], ["Si", 0.8, 0.1, 0.2037], ["Si", 0.9, 0.8, 0.2037], ["Si", 1.0, 0.5, 0.2037], ["C", 0.15, 0.05, 0.1698], ["C", 0.45, 0.15, 0.1698], ["C", 0.35, 0.45, 0.1698], ["C", 0.65, 0.55, 0.1698], ["C", 0.55, 0.85, 0.1698], ["C", 0.85, 0.95, 0.1698], ["C", 0.75, 0.25, 0.1698], ["C", 0.05, 0.35, 0.1698], ["C", 0.95, 0.65, 0.1698], ["C", 0.25, 0.75, 0.1698], ["Si", 0.0, 0.0, 0.1358], ["Si", 0.3, 0.1, 0.1358], ["Si", 0.2, 0.4, 0.1358], ["Si", 0.5, 0.5, 0.1358], ["Si", 0.4, 0.8, 0.1358], ["Si", 0.7, 0.9, 0.1358], ["Si", 0.6, 0.2, 0.1358], ["Si", 0.9, 0.3, 0.1358], ["Si", 0.8, 0.6, 0.1358], ["Si", 0.1, 0.7, 0.1358], ["C", 0.25, 0.25, 0.1019], ["C", 0.35, 0.95, 0.1019], ["C", 0.45, 0.65, 0.1019], ["C", 0.55, 0.35, 0.1019], ["C", 0.65, 0.05, 0.1019], ["C", 0.75, 0.75, 0.1019], ["C", 0.85, 0.45, 0.1019], ["C", 0.95, 0.15, 0.1019], ["C", 0.05, 0.85, 0.1019], ["C", 0.15, 0.55, 0.1019], ["Si", 0.1027, 0.2002, 0.0671], ["Si", 0.1993, 0.901, 0.0691], ["Si", 0.2982, 0.6044, 0.07], ["Si", 0.397, 0.3015, 0.0666], ["Si", 0.5023, 0.0017, 0.0655], ["Si", 0.6023, 0.7009, 0.069], ["Si", 0.699, 0.3984, 0.0685], ["Si", 0.7955, 0.0976, 0.066], ["Si", 0.8977, 0.7998, 0.0678], ["Si", 0.0022, 0.499, 0.0683], ["C", 0.1482, 0.0463, 0.0345], ["C", 0.4449, 0.1531, 0.0277], ["C", 0.3479, 0.4604, 0.0367], ["C", 0.6523, 0.551, 0.0367], ["C", 0.5556, 0.8465, 0.033], ["C", 0.8429, 0.9451, 0.0307], ["C", 0.7446, 0.2499, 0.0322], ["C", 0.0561, 0.3509, 0.032], ["C", 0.951, 0.6487, 0.0357], ["C", 0.249, 0.7525, 0.0361], ["Si", 0.9972, 0.001, 0.0006], ["Si", 0.2932, 0.0687, 0.9971], ["Si", 0.2019, 0.4337, 0.0006], ["Si", 0.4967, 0.5171, 0.0051], ["Si", 0.4016, 0.7925, 0.0034], ["Si", 0.7045, 0.8635, 0.9948], ["Si", 0.5906, 0.2352, 0.9953], ["Si", 0.9011, 0.2961, 0.0011], ["Si", 0.8061, 0.583, 0.0036], ["Si", 0.0962, 0.7121, 0.0032], ["O", 0.1212, 0.3544, 0.7605], ["O", 0.6309, 0.062, 0.8799], ["Si", 0.5554, 0.1923, 0.9015], ["Si", 0.2548, 0.2487, 0.9274], ["Si", 0.2831, 0.6773, 0.4889], ["Hf", 0.5152, 0.7114, 0.7332], ["O", 0.6474, 0.682, 0.6022], ["Si", 0.5605, 0.793, 0.6295], ["O", 0.6559, 0.9225, 0.9495], ["O", 0.4074, 0.2656, 0.7194], ["O", 0.1257, 0.1681, 0.8222], ["Si", 0.3359, 0.8506, 0.5718], ["O", 0.1557, 0.197, 0.6944], ["O", 0.5733, 0.3305, 0.8736], ["O", 0.1014, 0.6171, 0.885], ["O", 0.7567, 0.2516, 0.4289], ["O", 0.4522, 0.3511, 0.7985], ["O", 0.2514, 0.981, 0.7704], ["O", 0.8367, 0.9406, 0.4291], ["O", 0.2856, 0.3596, 0.9635], ["Si", 0.0729, 0.9531, 0.5611], ["O", 0.5466, 0.388, 0.9783], ["O", 0.9438, 0.1481, 0.9779], ["O", 0.128, 0.996, 0.5158], ["O", 0.4498, 0.9476, 0.5499], ["O", 0.9163, 0.2787, 0.714], ["O", 0.6614, 0.3209, 0.7478], ["O", 0.3283, 0.4713, 0.8612], ["O", 0.5852, 0.7675, 0.6782], ["O", 0.2693, 0.0788, 0.4551], ["Si", 0.6999, 0.6973, 0.5544], ["O", 0.5761, 0.8662, 0.4304], ["O", 0.6411, 0.1305, 0.5515], ["Hf", 0.9746, 0.7653, 0.8629], ["O", 0.0781, 0.5076, 0.5421], ["O", 0.9476, 0.6547, 0.4274], ["Hf", 0.9542, 0.0453, 0.7036], ["O", 0.143, 0.3298, 0.8998], ["O", 0.038, 0.5944, 0.615], ["O", 0.7627, 0.7153, 0.9761], ["O", 0.3473, 0.0125, 0.6939], ["O", 0.1002, 0.9007, 0.7018], ["O", 0.0786, 0.8943, 0.8292], ["Si", 0.6433, 0.5004, 0.4891], ["O", 0.9043, 0.1122, 0.6477], ["O", 0.2929, 0.3213, 0.5591], ["Si", 0.0434, 0.3, 0.8029], ["O", 0.4053, 0.7297, 0.4594], ["O", 0.8407, 0.6103, 0.5528], ["O", 0.3276, 0.7684, 0.7287], ["O", 0.6216, 0.1812, 0.9482], ["O", 0.4027, 0.7755, 0.6124], ["O", 0.4911, 0.5163, 0.7337], ["O", 0.2904, 0.5145, 0.5001], ["O", 0.388, 0.1876, 0.904], ["O", 0.6074, 0.7647, 0.7856], ["Si", 0.6913, 0.9183, 0.8994], ["O", 0.6144, 0.801, 0.8715], ["O", 0.3563, 0.9266, 0.9768], ["Si", 0.9332, 0.2011, 0.6069], ["O", 0.0973, 0.462, 0.6834], ["O", 0.4487, 0.653, 0.9781], ["Si", 0.1625, 0.4688, 0.871], ["O", 0.0172, 0.0928, 0.4497], ["Si", 0.3727, 0.3386, 0.6031], ["Si", 0.4796, 0.4279, 0.8431], ["O", 0.612, 0.9463, 0.6147], ["Si", 0.7982, 0.2311, 0.7506], ["Si", 0.6639, 0.2906, 0.5632], ["O", 0.8532, 0.4422, 0.9777], ["O", 0.5998, 0.6237, 0.5207], ["Si", 0.1164, 0.0197, 0.798], ["O", 0.3609, 0.2156, 0.6379], ["O", 0.528, 0.4519, 0.4571], ["Si", 0.138, 0.1175, 0.4826], ["O", 0.9754, 0.0811, 0.5736], ["O", 0.0127, 0.7969, 0.56], ["O", 0.0398, 0.3554, 0.4265], ["O", 0.5721, 0.5625, 0.8364], ["O", 0.7477, 0.5598, 0.4542], ["O", 0.054, 0.3161, 0.615], ["O", 0.708, 0.8612, 0.5434], ["Si", 0.9981, 0.6311, 0.5667], ["O", 0.5351, 0.3515, 0.591], ["O", 0.1606, 0.7189, 0.4565], ["Si", 0.2498, 0.9127, 0.7234], ["Si", 0.1174, 0.4603, 0.6328], ["O", 0.3156, 0.4407, 0.4259], ["Si", 0.1986, 0.4042, 0.5254], ["Si", 0.0751, 0.3333, 0.7135], ["O", 0.2068, 0.1207, 0.9558], ["Si", 0.6539, 0.706, 0.8311], ["O", 0.002, 0.0512, 0.7639], ["O", 0.0488, 0.8538, 0.9773], ["O", 0.2816, 0.7488, 0.5348], ["O", 0.8041, 0.2922, 0.5904], ["O", 0.2836, 0.4647, 0.6241], ["O", 0.8557, 0.89, 0.895], ["Si", 0.3254, 0.1736, 0.6857], ["O", 0.0628, 0.4319, 0.8321], ["O", 0.1431, 0.5743, 0.9777], ["O", 0.7701, 0.0791, 0.7326], ["O", 0.4831, 0.1598, 0.4295], ["Si", 0.5007, 0.3606, 0.7502], ["O", 0.8797, 0.2742, 0.7934], ["O", 0.2089, 0.9405, 0.5901], ["Si", 0.6067, 0.9762, 0.5644], ["O", 0.1357, 0.2738, 0.5001], ["O", 0.8213, 0.6874, 0.8322], ["O", 0.6839, 0.3735, 0.5197]]}, "definitions": "The barrier for holes is the channel's valence edge less the insulator's, and that for electrons is the insulator's conduction edge less the channel's. By our own rule, the glass's valence edge passes over one filled level for every 20 anions, which in oxides usually puts it 0.2 to 0.7 eV under the highest, and with nitrogen can put it further. Its conduction edge passes over up to as many empty levels that are spread over fewer than ten atoms.", "run_times": ["r²SCAN and HSE06 on the channel's crystal in our DFT code (8 atoms): 9 s on 16 vCPUs (AMD EPYC).", "melt, quench and vibrations of the glass with PET-MAD, 6 runs (114 atoms): 2,569 to 2,647 s each on 4 vCPUs (AMD EPYC).", "r²SCAN relaxation of the glass in our DFT code, 6 runs (114 atoms): 123 to 323 s each on 16 vCPUs (AMD EPYC, Intel Xeon).", "levels of the glass in our DFT code, once with HSE06 and twice with dielectric-dependent PBE0, 6 runs (114 atoms): 223 to 369 s each on 16 vCPUs (AMD EPYC, Intel Xeon).", "melt and quench of the insulator on the channel with PET-MAD, 10 runs (240 atoms): 1,076 to 1,495 s each on 16 vCPUs (AMD EPYC).", "r²SCAN relaxation of the stack in our DFT code, 10 runs (240 atoms): 80 to 265 s each on 16 vCPUs (AMD EPYC, Intel Xeon)."]}